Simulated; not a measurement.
{"formula": "Rb3UPu2S6", "space_group": "C2/m", "property": "magnetic ground state among collinear orders", "method": {"name": "r²SCAN+rVV10", "program": "dft", "known_error": "On compounds of Ce, Yb and the actinides in our tests, it told rightly whether a magnet has a net moment or is an antiferromagnet in 29 of 41, and gave moments to 30 of 43 that have no magnetic order."}, "notes": ["The moments are spins alone, and a site's is that within a sphere whose radius is about 0.4 of its atom's shortest bond.", "A label such as S1 counts that element's sites, in the structure's order.", "A partly filled 5f shell has several states in r²SCAN, and a calculation can end in one that is up to 0.1 eV per atom above the lowest, with another gap and another ranking of the magnetic orders.", "The moments on uranium and plutonium are the spins alone, without the orbital moment, which opposes the spin and is usually as large or larger. The real moments on uranium and plutonium, and their order, may be quite different, or they may vanish. With five 5f electrons plutonium's real moment is about 1 μB at most, and with six it is zero, so a larger spin here doesn't mean a larger real moment.", "r²SCAN puts the filled 5f levels of uranium and plutonium too high and the empty ones too low, so the real gap may be much wider than r²SCAN's."], "caution": "Some of these results are doubtful; see the notes after them.", "values": {"magnetic_order": "ferromagnetic", "kind_of_order_is_decided_in_this_method": false, "net_moment_μB_per_formula_unit": 13.0, "magnetisation_T": 0.44, "site_moments_μB": {"U": 2.42, "Pu": 4.84, "S1": -0.05, "S2": -0.06}, "list_of_orders": [{"order": "spins opposed in 2/3 of the Pu–Pu pairs at 4.16 Å, 1/3 of the Pu–U pairs at 4.16 Å and half at 7.96 Å", "energy_meV_per_magnetic_atom": -9.6}, {"order": "spins opposed in none of the Pu–Pu pairs at 4.16 Å, none of the Pu–U pairs at 4.16 Å and all at 7.96 Å", "energy_meV_per_magnetic_atom": -4.1}, {"order": "parallel spins", "energy_meV_per_magnetic_atom": 0}, {"order": "spins opposed in all of the Pu–Pu pairs at 4.16 Å, half of the Pu–U pairs at 4.16 Å and half at 7.96 Å", "energy_meV_per_magnetic_atom": 9.0}, {"order": "Pu opposed to U (spins opposed in none of the Pu–Pu pairs at 4.16 Å, all of the Pu–U pairs at 4.16 Å and all at 7.96 Å)", "energy_meV_per_magnetic_atom": 25}]}, "structure": {"cell": {"a": 7.209, "b": 12.461, "c": 7.969, "beta": 107.7}, "sites": [["Rb", "2a", 0, 0, 0], ["Rb", "4g", 0, 0.3327, 0], ["U", "2d", 0, 0.5, 0.5], ["Pu", "4h", 0, 0.1665, 0.5], ["S", "4i", 0.2339, 0, 0.6958], ["S", "8j", 0.2302, 0.3351, 0.6965]], "relaxed_in": "r²SCAN+rVV10", "starting_structure": "a calculated one from the Alexandria database"}, "ground_state": {"method": "r²SCAN+rVV10", "program": "dft", "energy_above_hull_meV_per_atom": 0}, "notes_on_the_results": {"notes": ["By their coarse meshes of k-points, the list's energies can be several meV off.", "The magnetic order is undecided, since the states that were compared may fill their orbitals differently. The values are for the one that ends lowest.", "This is the lowest state found from 12 collinear starts. The list's distances and energies, per U or Pu atom, are from rougher runs with fewer k-points, on the structure relaxed from parallel spins. With the two compared states relaxed and with the full k-points, the best other state lies 15.6 meV per U or Pu atom higher. The list leaves out further states, from +6.9 up.", "The list has an opposed order 9.6 meV per U or Pu atom below parallel spins, and no final run has, so they probably reached different fillings of the orbitals. So the order is in doubt, and the final runs' difference needn't be a coupling of the spins.", "Its bands and formation energy have no values with spin–orbit coupling, since the further runs for that didn't find the crystal's gap again, even without the coupling.", "The sizes of their spin moments in μB with the coupling, and in brackets without it, are: U 2.31 (2.45), Pu 4.64 (4.83), net 12.57 (13.00) per formula unit."]}}